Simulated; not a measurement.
{"formula": "Ti3Co2Rh", "space_group": "P4/mmm", "property": "magnetic ground state among collinear orders", "method": {"name": "r²SCAN", "program": "dft", "known_error": "On metals of V to Ni other than oxides and halides in our tests, it told rightly whether a magnet has a net moment or is an antiferromagnet in 82 of 96, made strong magnets' net moments 14% too large on average, and gave moments to 13 of 22 that have no magnetic order. Its competing phases and elements may have used any of our builds. Put on one zero, their energies agreed within 0.13 meV per atom in nine of ten, but about one magnetic run in fifty ended in another state."}, "notes": ["The moments are spins alone, and a site's is that within a sphere whose radius is about 0.4 of its atom's shortest bond.", "A label such as Ti1 counts that element's sites, in the structure's order.", "The polarisation is averaged over about 0.1 eV.", "Moments that are too large can reverse the polarisation's sign, as they do in iron.", "In our tests r²SCAN made most magnetic metals' net moments too large, a few by over half. A weak moment can be several times too large, and even a large one may not be real."], "caution": "Some of these results are doubtful; see the notes after them.", "values": {"magnetic_order": "ferromagnetic", "kind_of_order_is_decided_in_this_method": true, "net_moment_μB_per_formula_unit": 2.47, "magnetisation_T": 0.35, "site_moments_μB": {"Ti1": -0.2, "Co": 1.49, "Rh": 0.11}, "spin_polarisation_at_fermi_level_percent": 52, "list_of_orders": [{"order": "parallel spins", "energy_meV_per_magnetic_atom": 0}, {"order": "spins opposed in none of the Co–Co pairs at 3.02 Å, none at 4.27 Å and all at 6.10 Å", "energy_meV_per_magnetic_atom": 3.9}, {"order": "spins opposed in 1/5 of the Co–Co pairs at 3.02 Å, 3/8 at 4.27 Å and none at 6.10 Å", "energy_meV_per_magnetic_atom": 23}, {"order": "spins opposed in 1/5 of the Co–Co pairs at 3.02 Å, half at 4.27 Å and none at 6.10 Å", "energy_meV_per_magnetic_atom": 44}, {"order": "spins opposed in all of the Co–Co pairs at 3.02 Å, none at 4.27 Å and none at 6.10 Å", "energy_meV_per_magnetic_atom": 108}]}, "structure": {"cell": {"a": 3.019, "c": 9.1}, "sites": [["Ti", "1a", 0, 0, 0], ["Ti", "2g", 0, 0, 0.3238], ["Co", "2h", 0.5, 0.5, 0.1655], ["Rh", "1d", 0.5, 0.5, 0.5]], "relaxed_in": "r²SCAN", "starting_structure": "a calculated one from the Alexandria database"}, "ground_state": {"method": "r²SCAN", "program": "dft", "energy_above_hull_meV_per_atom": 0}, "notes_on_the_results": {"notes": ["By their coarse meshes of k-points, the list's energies can be several meV off.", "This is the lowest state found from 14 collinear starts. The list's distances and energies, per Co, are from rougher runs with fewer k-points, on the structure relaxed from parallel spins. With the two compared states relaxed and with the full k-points, the best other state lies 4.5 meV per Co higher. The list leaves out further states, from +55 up."]}}